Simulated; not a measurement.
{"formula": "K3Pr(PO4)2", "space_group": "P2_1/m", "property": "elastic stiffness", "method": {"name": "r²SCAN, from the stresses under strains of about 1% with the atoms relaxed, at 0 K", "program": "our DFT code", "known_error": "In our tests of r²SCAN on semiconductors and insulators without moments, the bulk modulus was typically 6% from the measured one (167 crystals), and the shear modulus 4%, mostly too high (57)."}, "notes": ["The constants are the independent ones, in Voigt's notation, with x along a and y in the plane of a and b.", "The first three moduli are a polycrystal's, as Hill's means of Reuss's and Voigt's bounds, and they give the sound speeds and the Debye temperature. The hydrostatic bulk modulus is a single crystal's, in the limit of zero pressure. The minimum conductivity is Cahill's estimate of what vibrations alone would carry in the same solid fully disordered, at high temperature, and isn't the crystal's.", "An elastically stable crystal can still have unstable vibrations.", "With 4f held in the core, any softening from those electrons' order or their response to a strain is left out. In our tests on 19 such crystals of trivalent lanthanides, eight of them elements, the bulk modulus was typically 4% from the measured one.", "The remaining notes are on the crystal's structure and ground state.", "Pr is calculated as trivalent, with its 4f electrons held in the core, so their moment and levels are left out. Its PAW file is pslibrary's, regenerated with an added f projector that was set by agreement with VASP.", "Pr's filled 4f level can really lie above the anions' bands, and narrow the gap greatly.", "The gap in r²SCAN is usually too narrow, unless a real 4f level lies inside it."], "caution": "Some of these results are doubtful; see the notes after them.", "values": {"bulk_modulus_GPa": 57.3, "shear_modulus_GPa": 24.6, "young_modulus_GPa": 64.5, "poisson_ratio": 0.31, "elastically_stable": true, "elastic_constants_GPa": {"C11": 90.1, "C12": 28.7, "C13": 34.7, "C22": 102, "C23": 34.6, "C33": 139, "C44": 9.0, "C55": 31.1, "C66": 24.1, "C15": 2.9, "C25": 4.4, "C35": 1.9, "C46": -2.0}, "density_g_per_cm3": 3.68, "hydrostatic_bulk_modulus_GPa": 56.0, "bulk_modulus_bounds_GPa": [56.0, 58.5], "shear_modulus_bounds_GPa": [20.8, 28.3], "universal_anisotropy_index": 1.9, "bulk_over_shear_modulus": 2.33, "young_moduli_along_x_y_z_GPa": [77.0, 87.7, 120], "linear_compressibilities_along_x_y_z_per_TPa": [7.67, 6.5, 3.69], "longitudinal_sound_speed_km_per_s": 4.95, "transverse_sound_speed_km_per_s": 2.58, "mean_sound_speed_km_per_s": 2.89, "debye_temperature_K": 353, "minimum_lattice_thermal_conductivity_W_per_m_K": 0.95}, "structure": {"cell": {"a": 7.459, "b": 5.655, "c": 9.596, "beta": 90.76}, "sites": [["K", "2e", 0.0085, 0.25, 0.1897], ["K", "2e", 0.3003, 0.25, 0.9171], ["K", "2e", 0.8625, 0.25, 0.5951], ["Pr", "2e", 0.5073, 0.25, 0.2932], ["P", "2e", 0.3005, 0.25, 0.5749], ["P", "2e", 0.7374, 0.25, 0.9148], ["O", "2e", 0.216, 0.25, 0.4265], ["O", "2e", 0.5063, 0.25, 0.5576], ["O", "2e", 0.6805, 0.25, 0.0694], ["O", "2e", 0.9408, 0.25, 0.901], ["O", "4f", 0.2421, 0.0268, 0.6548], ["O", "4f", 0.3418, 0.5276, 0.1578]], "relaxed_in": "r²SCAN", "starting_structure": "a calculated one from the Materials Project"}, "ground_state": {"method": "r²SCAN", "program": "our DFT code", "energy_above_hull_meV_per_atom": 0, "magnetic_order_without_4f_moments": "none"}, "notes_on_the_results": {"notes": ["The crystal is so anisotropic that its polycrystal's shear modulus, and what follows from that, is only a rough guide."]}, "run_times": {"this_property": ["Our DFT code, r²SCAN relaxation in a fixed cell for the elastic constants, 9 runs (28 atoms, 48 k-points): from 19 s to 35 s (both of those: 5 steps) on 16 vCPUs (AMD EPYC), summing to 4.2 min."]}}